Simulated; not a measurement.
{"formula": "Y7C2Bi3", "space_group": "Cmmm", "property": "orbital make-up of the electronic states", "method": {"name": "r²SCAN+rVV10, with Löwdin's projections of the states", "program": "our DFT code", "known_error": "In our tests on 61 crystals, our DFT code and VASP agreed within 0.05 eV on a centre and 1 point on a share nine times in ten, but another choice of orbitals often changes a share by 10 to 60% of itself, and typically moves a centre by 0.1 eV, or by 0.3 for an early metal's d and 0.7 for a metal's p."}, "notes": ["Our DFT code projects the states on free atoms' orbitals, made orthogonal by Löwdin's method, and our own script averages over energy, so counts and shares are approximate.", "A shell's centre is the mean energy of the middle 80% of its filled states, over all its element's atoms, and its marks are the means around their 10% and 90% points. Its count includes its share of the bonds, so a formally empty shell has one too.", "Energies are from the Fermi level, and states are counted down to −17 eV. A shell may have gaps between its marks, so its centre is a mean and needn't be a level. Weight in a distant band can pull a mark far out, and the centre too.", "Densities of states are of both spins, and are converged to about 5%, except beside narrow peaks and in dips. Those at the Fermi level are averaged over about 0.1 eV, so beside a steep edge they take in its tail.", "The rest of the states lies in shells that aren't named, such as most elements' outer s, or in no orbital, as between the atoms. Most metals' empty p shells aren't projected on, so their neighbours' counts and shares take in part of that weight.", "The d shell of Y is wide enough to take in part of the neighbours' states, so its weight in the filled states and at the Fermi level can be too high.", "These states are calculated without spin–orbit coupling, which would split Bi 6p.", "The remaining notes are on the crystal's structure and ground state.", "r²SCAN+rVV10 can give a metal moments that are too large, or that the real one lacks, and can choose the wrong order."], "caution": "The crystal's structure or ground state is in some doubt; see the notes after the results.", "values": {"filled_shells": {"Y 4d": {"electrons_per_atom": 2.1, "centre_eV": null, "lower_mark_eV": null, "upper_mark_eV": -0.3}, "C 2p": {"electrons_per_atom": 3.3, "centre_eV": -2.66, "lower_mark_eV": -4.1, "upper_mark_eV": -1.7}, "Bi 6s": {"electrons_per_atom": 1.6, "centre_eV": -11.57, "lower_mark_eV": -12.0, "upper_mark_eV": -10.1}, "Bi 6p": {"electrons_per_atom": 3.7, "centre_eV": -3.26, "lower_mark_eV": -4.5, "upper_mark_eV": -1.9}}, "states_at_the_fermi_level_per_eV_per_atom": 0.57, "mean_states_per_eV_per_atom_in_ranges_from_the_fermi_level": {"−1.5 to 0 eV": 0.26, "−0.3 to 0 eV": 0.57, "0 to 0.3 eV": 0.5, "0 to 1.5 eV": 0.88}, "shares_at_the_fermi_level_percent": {"Y 4d": 82, "Bi 6p": 5, "C 2p": 4, "Bi 6s": 1, "the rest": 9}, "states_at_the_fermi_level_per_eV_per_atom_of_its_element": {"Y 4d": 0.8, "C 2p": 0.13, "Bi 6s": 0.026, "Bi 6p": 0.11}}, "structure": {"cell": {"a": 4.899, "b": 25.014, "c": 4.823}, "sites": [["Y", "2a", 0, 0, 0], ["Y", "4i", 0, 0.1983, 0], ["Y", "4i", 0, 0.402, 0], ["Y", "4j", 0, 0.097, 0.5], ["C", "4i", 0, 0.0986, 0], ["Bi", "2c", 0.5, 0, 0.5], ["Bi", "4j", 0, 0.3116, 0.5]], "relaxed_in": "r²SCAN+rVV10", "starting_structure": "a calculated one from the Alexandria database"}, "ground_state": {"method": "r²SCAN+rVV10", "program": "our DFT code", "energy_above_hull_meV_per_atom": 47, "magnetic_order": "antiferromagnetic", "kind_of_order_is_decided_in_this_method": false}, "notes_on_the_results": {"notes": ["Part of Y 4d lies far down, among the s bands, which pull its lower mark down to −7.7 eV, and can pull its centre too, which comes out at −2.56 eV, so neither is given as a value.", "Within 1.5 eV of the Fermi level the density of states, per eV and atom and averaged over about 0.1 eV, is highest (1.40) at +1.15 eV. Within 1.5 eV of the Fermi level it is lowest (0.045) at −1.00 eV.", "The remaining notes are on the crystal's structure and ground state.", "The magnetic order is undecided, since the lowest states are too close to rank with confidence."]}, "run_times": {"this_property": ["Our DFT code, r²SCAN+rVV10 single point with density of states (24 atoms, 168 k-points, 588-point k-mesh for the density of states, spin-polarised): 3.1 min on 16 vCPUs (AMD EPYC)."]}}